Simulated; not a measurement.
{"fragment": "Al(CH3)I2", "formula": "AlCH3I2", "face": "Mo(110)", "about": "Part of a network of reactions for the thermal atomic layer deposition of Mo on itself. The slab was cut from the crystal at rev-vdW-DF2's lattice (a = 3.149 Å), and is 6.7 Å thick, with its lowest 50% of atoms held. In rev-vdW-DF2's tests of this slab with Cl, CO and an adatom, a finer k-mesh than the energies' moved an energy of adsorption by up to 0.03 eV (1.5%), a wider cell (where the site was the same) by 0.02 eV (0.8%), and more held layers by 0.02 eV (0.9%), where the percentages are of those energies' mean size. ", "method": "Plane-wave PAW DFT. rev-vdW-DF2 made the structures and vibrations, from starts that learned potentials proposed, and r²SCAN+rVV10, optB88-vdW and RPBE are single points on those structures. optB88-vdW is close kin to rev-vdW-DF2, so their agreement shows little, and RPBE has no dispersion, so it binds large fragments too weakly. A star marks what is adsorbed. Each fragment is alone in its cell on a clean face, where a film that grows is crowded and rough. Energies are electronic, with no zero-point energy unless they say so. The slab is Mo64, with its lowest 32 atoms held, in a cell of 1.12 nm² by 25 Å, with a dipole correction. Its k-mesh is 2×2 shifted for structures and 3×3 for energies, which are extrapolated from a Gaussian smearing of 0.2 eV. Each energy had a search for lower electronic states. rev-vdW-DF2's also tested for a magnet, and the other methods have spin only where it found one. Free molecules and solids were relaxed in rev-vdW-DF2 too, in cells and meshes of their own, and each method has one cutoff for them and the slab. Atoms count as bonded within 1.22 times the sum of their covalent radii plus 0.1 Å, and hollows of different stacking aren't told apart. Wavenumbers are with the slab held still, so by the reduced mass the stretch of a bond to one of its atoms is too low, by up to about half where that atom is much the lighter.", "search": "The learned potential PET-MAD relaxed 112 starts, which were made by docking it at random sites. It then tried 64 changes to the lowest. Another learned potential relaxed 144 more starts. DFT relaxed 7 of the proposed structures. Its state came from none of those searches' starts, but from a second search or a saddle's descent.", "known_errors": ["Against 9 binding energies of H, O and small molecules on Ru, Rh and Ir, derived from measurements, the mean absolute error was 0.33 eV (29% of the mean size) in rev-vdW-DF2, 0.49 (43%) in r²SCAN+rVV10, 0.33 (29%) in optB88-vdW and 0.29 (25%) in RPBE. In rev-vdW-DF2, all of them were too strong. RPBE's error is mostly that of NH₃ and two alkanes, which it binds too weakly or not at all. In rev-vdW-DF2, 7 differences between them of over 0.2 eV (0.61 on average) were 25% off, and 100% had the right sign. So rev-vdW-DF2 missed our pass mark (0.2 eV and 25%, with differences under 50% off and 85% right in sign). Trends between faces are barely tested. No measured case had a halogen, a precursor or a large ligand, or was on Mo or a compound.", "In all 26 whole reactions that were checked against tabulated enthalpies (of metal halides, carbonyls and RuO₄), all four methods put the way from the gaseous precursor to the film too far uphill, by a mean 1.6 to 1.9 eV a molecule (47% to 57% of the mean size). Their spread doesn't show this error, and how it's shared among the steps is unknown.", "A random 75 early fragments were searched again, about three times as hard and from another seed. In rev-vdW-DF2 that found a state over 0.1 eV lower (3% of a mean formation energy) in 6 of them, by at most 0.8 eV. The larger ones among them had had about 50 to 65 starts on PET-MAD, where later ones have 112."], "first_starts_that_became_something_else_on_PET-MAD": {"Al(CH3)* + 2 I*": 102, "Al* + CH3* + 2 I*": 3, "Al(CH3)I* + I*": 2, "AlI* + CH3* + I*": 1}, "adsorption_energy_eV": {"reaction": "Al(CH3)I2(g) → Al(CH3)I2*", "rev-vdW-DF2": -4.16, "r²SCAN+rVV10": -4.55, "optB88-vdW": -4.02, "RPBE": -2.72, "range": "1.83 eV, 47% of their mean size (0.53 eV without RPBE)", "signs": "agree"}, "formation_energy_eV": {"reaction": "Al(solid) + CH4(g) + 2 HI(g) → Al(CH3)I2* + 1.5 H2(g)", "rev-vdW-DF2": -5.46, "r²SCAN+rVV10": -5.87, "optB88-vdW": -5.53, "RPBE": -3.96, "range": "1.91 eV, 37% of their mean size (0.41 eV without RPBE)", "signs": "agree"}, "desorption": {"about": "Whole, by detailed balance with an ideal gas, assuming that every collision sticks with no barrier, on 15 sites a nm². It may react sooner. The adsorbate's atoms vibrate harmonically on a rigid slab, with imaginary modes and those under 50 cm⁻¹ raised to that, which understates the entropy of what is loosely bound.", "°C": [200, 300, 400], "rev-vdW-DF2_zero_point_change_on_adsorbing_eV": 0.01, "free_energy_of_adsorption_at_10_Pa_eV": {"rev-vdW-DF2": [-2.77, -2.5, -2.22], "r²SCAN+rVV10": [-3.16, -2.88, -2.61], "optB88-vdW": [-2.63, -2.35, -2.08], "RPBE": [-1.33, -1.05, -0.78]}, "log10_rate_constant_per_s": {"rev-vdW-DF2": [-25.9, -18.3, -13.1], "r²SCAN+rVV10": [-30.0, -21.7, -15.9], "optB88-vdW": [-24.3, -17.1, -12.0], "RPBE": [-10.5, -5.6, -2.3], "range": [19.5, 16.1, 13.6], "range_without_RPBE": [5.7, 4.6, 3.9]}}, "in_rev-vdW-DF2": {"bonded": "Al to 3 Mo; I to 3 Mo (×2)", "bonds_to_the_slab_Å": {"Al1–Mo(s)": [2.66, 2.75, 2.77], "I6–Mo(s)": [2.8, 2.89, 2.95], "I7–Mo(s)": [2.79, 2.86, 2.9]}, "own_bonds_Å": {"Al1–C2": 1.97, "C2–H3": 1.1, "C2–H4": 1.1, "C2–H5": 1.1, "Al1–I6": 3.15}, "bader_charge_e": -0.38, "bader_charges_e": {"Al1": 1.16, "C2": -0.73, "H3": 0.01, "H4": 0.0, "H5": 0.01, "I6": -0.43, "I7": -0.41}, "work_function_eV": {"clean": 4.84, "with_it": 4.28}, "d_band_centre_of_the_bonded_atoms_when_clean_eV": -0.21, "largest_move_of_a_slab_atom_Å": 0.12, "wavenumbers_cm-1": "43 54 60 74 87 95 110 119 125 144 151 223 620 633 640 1166 1395 1397 2931 3009 3014", "structure_Å": "Al1 0.00 0.00 2.17; C2 0.11 0.06 4.13; H3 1.16 0.08 4.45; H4 -0.39 0.94 4.56; H5 -0.36 -0.84 4.56; I6 -3.15 0.11 2.33; I7 1.75 2.82 2.32; Mo(s) -1.53 -0.90 0.08; Mo(s) 1.21 -0.93 -0.01; Mo(s) 0.27 1.76 0.05; Mo(s) -4.31 -0.87 -0.01; Mo(s) -2.45 1.74 0.04; Mo(s) 3.08 1.65 0.07; Mo(s) 2.06 4.33 -0.01"}, "doubts": ["Some of these results are doubtful; see the notes after them."], "notes_on_the_results": {"doubts": ["It has a pose 0.41 eV lower in rev-vdW-DF2 that counts as broken, though its Al–I distance is only 3.44 Å, so its energy depends on where a bond is taken to end.", "In DFT 6 of its 7 starts didn't stay whole, and the lowest of those became Al(CH3)* + 2 I*, so this minimum may be a high and short-lived one, whose energy is no guide to how strongly the face binds it."]}, "run_times": ["a search for a fragment's poses with the learned potential PET-MAD (71 atoms): 402 s on 16 vCPUs (AMD EPYC).", "relaxations with a learned potential, and not DFT (71 atoms): 26 s on one shared H100.", "rev-vdW-DF2 relaxation of a slab, 8 runs (64 to 71 atoms): 29 to 1,098 s each on 16 vCPUs (AMD EPYC, Intel Xeon).", "rev-vdW-DF2 single point on a slab, with a search for lower electronic states, 3 runs (64 to 71 atoms): 20 to 330 s each on 16 vCPUs (AMD EPYC).", "r²SCAN+rVV10 single point on a slab, with a search for lower electronic states, 2 runs (64 to 71 atoms): 166 to 411 s each on 16 vCPUs (AMD EPYC, Intel Xeon).", "optB88-vdW single point on a slab, with a search for lower electronic states, 2 runs (64 to 71 atoms): 41 to 60 s each on 16 vCPUs (AMD EPYC).", "RPBE single point on a slab, with a search for lower electronic states, 2 runs (64 to 71 atoms): 45 to 162 s each on 16 vCPUs (AMD EPYC, Intel Xeon).", "rev-vdW-DF2 force constants of an adsorbate by finite differences in the DFT code, 2 runs (71 atoms): 381 to 390 s each on 16 vCPUs (AMD EPYC)."]}